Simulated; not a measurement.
{"subject": "Diffusion of one Rh adatom at an A step (with a square microfacet) of Ti(0001)", "series": ["Adatoms at an A step (with a square microfacet) of Ti(0001), in which the adatom changes", "Rh adatoms at an A step (with a square microfacet) of metals' close-packed faces, in which the substrate's metal changes"], "substrate": "The cell has Ti₁₀₈ and one adatom, in 8.70 × 20.62 Å at 90°, and is 25.1 Å high. It was cut from the hcp crystal (a = 2.901 Å in PBEsol, and r²SCAN+rVV10's c/a of 1.580), with close-packed rows along x, and its lowest 54 atoms are held. The slab is the vicinal (1 0 -1 8) face, whose straight steps have no kinks and lie only four or five rows apart. In PBEsol the slab's moments of over 0.3 μB are of both signs. The clean slab was relaxed in each semilocal method, also from one random shake, which found nothing lower by over 0.02 eV. No other reconstruction was tried, whatever the real face does.", "method": {"PBEsol": "Plane-wave PAW in the DFT code, with a cutoff of 420 eV (the middle of a smooth one), 4 × 2 k-points shifted off Γ, Gaussian smearing of 0.15 eV extrapolated to zero, and a dipole correction. Spin is collinear, with a free moment. Each site and saddle is converged to 0.03 eV/Å on DFT's own forces, and each saddle's DFT curvature along its path is negative or nearly zero, unless a doubt says otherwise. Forces had an SCF tolerance of 1e-6 eV an atom, which is looser than the default. Each energy had the default, and the program's search for lower electronic states. In a magnetic slab that search keeps the order of the slab's moments.", "r²SCAN+rVV10": "Converged in the same way at its own lattice constant (+0.9%), with a cutoff of 450 eV. PBEsol's points didn't give its barriers, so it had a search of its own, from those paths.", "RPBE": "Converged in the same way at its own lattice constant (+2.3%), with a cutoff of 420 eV. PBEsol's points didn't give its barriers, so it had a search of its own, from those paths.", "search": "The learned potential PET-MAD-S v1.6.0 and then PET-OMAD-S v1.0.0, corrected to this case's 52 PBEsol points, proposed the structures. From 20 unlike places it found 7 sites and traced 7 paths between sites, and 4 exchanges with one surface atom, of which DFT followed the lowest if it came within about 0.6 eV of the hops. Every energy here is DFT's, but which sites a saddle joins, and the stability of each point in other directions, rest on that corrected potential.", "left_out": "The energies have no zero-point or thermal part, and no spin–orbit coupling. The cell is neutral, and the surface has no defects but those named."}, "known_errors": ["Against 5 measured barriers along steps, r²SCAN+rVV10's median error is 35% (0.27 eV), and against 10 measured Ehrlich–Schwoebel barriers it is 0.15 eV (120% of their mean size), with 0.68 eV the worst. PBEsol's are 39% and 136%, and RPBE's 30% and 98%. Always guessing the median measured value would err by 18% and 0.05 eV (44%), so both miss our marks. It was noticed afterwards that one measured descent probably counts from a trap at the step's brink. Counted so, r²SCAN+rVV10's median error falls to 0.10 eV (85%), which still misses. Real steps have kinks, at which descent can be easier. On flat faces, mostly of metals, r²SCAN+rVV10's barriers have a median error of 26% against 87 measurements, which misses our mark of 20%.", "Against 26 measured adsorption energies of metal atoms, nearly all on metals, r²SCAN+rVV10's median error is 26% (0.53 eV; always guessing the measured median gives 15%), and it binds too strongly in 21. That misses our mark of 10%.", "A harder search from other starts, begun on another potential, was made for 7 random cases of this sort (1 slower one had not ended, and may do worse). It changed none of 27 barriers by over 0.03 eV, and 1 more had a value in only one of the searches. Rearranged structures are only met by chance, and it met one over 0.1 eV below the usual search's lowest in none of those cases.", "In 4 random cases at steps, one more layer with a finer k-mesh and more vacuum changed barriers by a mean of 0.02 eV (4% of their mean size) and at most 0.05 eV, and adsorption energies by a mean of 0.01 eV (1% or less of their mean size) and at most 0.01 eV. It changed one case's Ehrlich–Schwoebel barriers by more, from +0.09 to -0.06 eV by a hop, and from -0.07 to -0.16 by exchange. Wider terraces weren't tried. "], "meanings": "An adsorption energy is from the clean slab and the free atom, and is negative where the atom binds. The terrace's hop runs along the step, between the first and second rows behind the edge's own. A barrier for descending counts from the lowest site at the brink, or from the terrace's if the brink has none. An Ehrlich–Schwoebel barrier is the descent's saddle less that of the terrace's hop. In an exchange the adatom takes the place of an atom of the edge, and pushes it out to the step's foot. Exchange on the terrace and along the foot isn't covered, though on some (100) faces it is the terrace's easier move.", "doubts": ["Some of these results are doubtful; see the notes after them."], "energies_eV": {"barrier for hopping on the terrace": {"PBEsol": 0.323, "RPBE": 0.262}, "barrier for hopping along the step's foot": {"PBEsol": 0.345, "r²SCAN+rVV10": 0.503, "RPBE": 0.388}, "barrier for descending by a hop": {"RPBE": 1.522}, "Ehrlich–Schwoebel barrier, by a hop": {"RPBE": 1.13}, "barrier for descending by exchange": {"PBEsol": 0.48, "r²SCAN+rVV10": 0.391, "RPBE": 0.664}, "Ehrlich–Schwoebel barrier, by exchange": {"PBEsol": 0.143, "RPBE": 0.272}, "energy at the step's foot, from the terrace": {"PBEsol": -0.505, "RPBE": -0.502}, "adsorption energy at the step's foot": {"PBEsol": -8.105, "r²SCAN+rVV10": -7.245, "RPBE": -6.624}}, "not_found": ["r²SCAN+rVV10 has no barrier for hopping on the terrace, as its search found no stable site or no path for that."], "agreement_between_methods": ["The barrier for hopping along the step's foot spans 0.158 eV among these 3 methods, or 38% of their mean size.", "The adsorption energy at the step's foot spans 1.481 eV among these 3 methods, or 20% of their mean size.", "Of descent by a hop and descent by exchange, descent by exchange is lower in PBEsol, r²SCAN+rVV10 and RPBE.", "They agree on the sign of each energy that more than one of them gives."], "rates_per_second": {"about": "At 25, 100, 250 and 400 °C, for crossing one copy of that saddle from the site that its barrier counts from, by transition-state theory with no tunnelling or recrossing. Every method takes PBEsol's prefactors, which treat the adatom alone, on a held slab, as a quantum harmonic oscillator. The prefactors haven't been checked against measurements, and an error of 0.1 eV in a barrier changes a rate 49-fold at 25 °C and 5.6-fold at 400 °C.", "hopping on the terrace": {"prefactor": "2.3e12, 2.3e12, 2.3e12, 2.3e12 (from vibrations of 2.3, 2.7 and 6.1 THz at the site, and 2.8 and 5.9 THz across the saddle)", "PBEsol": "8.1e6, 1.0e8, 1.8e9, 8.9e9", "RPBE": "8.7e7, 6.8e8, 7.0e9, 2.5e10", "fastest_over_slowest": "11, 6.7, 3.9, 2.9"}, "hopping along the step's foot": {"prefactor": "3.1e12, 3.1e12, 3.1e12, 3.1e12 (from vibrations of 3.2, 3.3 and 4.6 THz at the site, and 3.1 and 5.3 THz across the saddle)", "PBEsol": "4.5e6, 6.7e7, 1.5e9, 8.0e9", "r²SCAN+rVV10": "9.7e3, 4.9e5, 4.4e7, 5.3e8", "RPBE": "8.5e5, 1.8e7, 5.6e8, 3.8e9", "fastest_over_slowest": "4.7e2, 1.4e2, 33, 15"}, "descending by a hop": {"prefactor": "2.2e12, 2.2e12, 2.2e12, 2.2e12 (from vibrations of 2.2, 2.9 and 6.2 THz at the site, and 4.2 and 4.4 THz across the saddle)", "PBEsol": "2.0e-1, 8.5e1, 8.2e4, 3.7e6", "r²SCAN+rVV10": "2.6e0, 6.4e2, 3.4e5, 1.1e7", "RPBE": "4.1e-14, 6.1e-9, 4.7e-3, 8.8e0", "fastest_over_slowest": "6.2e13, 1.0e11, 7.3e7, 1.3e6"}, "descending by exchange": {"prefactor": "2.3e12, 2.3e12, 2.3e12, 2.3e12 (assumed to be that for hopping on the terrace, so these rates may be tenfold off or more)", "PBEsol": "1.8e4, 7.7e5, 5.5e7, 5.9e8", "r²SCAN+rVV10": "5.8e5, 1.2e7, 4.0e8, 2.8e9", "RPBE": "1.4e1, 2.5e3, 9.3e5, 2.5e7", "fastest_over_slowest": "4.1e4, 4.9e3, 4.3e2, 1.1e2"}}, "sites_and_saddles_in_PBEsol": {"terrace site": {"nearest_neighbours_A": "2 Ti at 2.36, 1 Ti at 2.42", "distance_beyond_the_edge's_row_A": -4.2, "height_over_the_edge's_row_A": 1.75, "most_displaced_atom_of_the_slab": "Ti, by 0.14 Å", "adatom's_Hirshfeld_moment_muB_along_the_top_layer's": 0.0, "change_in_the_work_function_eV": -0.02, "atoms_around_the_adatom_A": "Rh 0.00 0.00 0.00; Ti 1.45 -0.38 -1.82; Ti -1.45 -0.38 -1.82; Ti 0.00 2.08 -1.23; Ti 0.00 -2.82 -2.14; Ti -2.83 2.12 -1.16; Ti 2.83 2.12 -1.16; Ti 0.00 -0.73 -4.10"}, "saddle on the terrace": {"energy_over_the_terrace_site_eV": 0.323, "nearest_neighbours_A": "1 Ti at 2.27, 2 Ti at 2.47", "distance_beyond_the_edge's_row_A": -3.66, "height_over_the_edge's_row_A": 1.76, "most_displaced_atom_of_the_slab": "Ti, by 0.22 Å", "adatom's_Hirshfeld_moment_muB_along_the_top_layer's": 0.0, "change_in_the_work_function_eV": -0.02, "adatom's_rough_share_of_the_motion_along_the_path": 0.62, "atoms_around_the_adatom_A": "Rh 0.00 0.00 0.00; Ti 0.00 -0.88 -2.10; Ti -1.39 1.60 -1.27; Ti 1.40 1.60 -1.26; Ti -2.87 -0.94 -1.78; Ti 2.87 -0.94 -1.78; Ti 0.00 1.32 -3.71; Ti 0.00 3.97 -0.90"}, "site at the brink": {"energy_over_the_terrace_site_eV": -0.014, "nearest_neighbours_A": "1 Ti at 2.30, 1 Ti at 2.39, 1 Ti at 2.42", "distance_beyond_the_edge's_row_A": -1.29, "height_over_the_edge's_row_A": 1.66, "most_displaced_atom_of_the_slab": "Ti, by 0.23 Å", "adatom's_Hirshfeld_moment_muB_along_the_top_layer's": 0.01, "change_in_the_work_function_eV": 0.02, "atoms_around_the_adatom_A": "Rh 0.00 0.00 0.00; Ti 0.07 1.85 -1.36; Ti -1.36 -0.69 -1.84; Ti 1.48 -0.68 -1.80; Ti -2.78 1.54 -1.24; Ti 2.94 1.55 -1.25; Ti 0.06 -3.22 -2.28; Ti -1.38 1.40 -3.60; Ti 1.53 1.38 -3.59"}, "saddle of the descent by a hop": {"energy_over_the_terrace_site_eV": 0.757, "nearest_neighbours_A": "1 Ti at 2.37, 1 Ti at 2.41, 1 Ti at 2.43, 1 Ti at 2.48, 1 Ti at 2.64", "distance_beyond_the_edge's_row_A": 1.42, "height_over_the_edge's_row_A": -0.48, "most_displaced_atom_of_the_slab": "Ti, by 1.92 Å, with its neighbours 1 Rh at 2.41, 1 Ti at 2.51, 1 Ti at 2.68, 1 Ti at 2.71, 1 Ti at 2.94 Å", "adatom's_Hirshfeld_moment_muB_along_the_top_layer's": 0.01, "change_in_the_work_function_eV": 0.0, "adatom's_rough_share_of_the_motion_along_the_path": 0.67, "atoms_around_the_adatom_A": "Rh 0.00 0.00 0.00; Ti 1.24 0.90 -1.82; Ti 2.36 -0.02 0.48; Ti -1.84 -1.55 0.31; Ti -1.83 0.67 -1.53; Ti -0.25 -1.66 -2.03; Ti -0.33 3.02 -0.88; Ti 2.54 -1.70 -1.93; Ti -0.31 -3.84 -0.43; Ti -0.40 2.06 -3.55; Ti -3.06 -1.82 -2.14; Ti 2.68 3.07 -0.96"}, "saddle of the descent by exchange": {"energy_over_the_terrace_site_eV": 0.466, "nearest_neighbours_A": "1 Ti at 2.39, 1 Ti at 2.40, 1 Ti at 2.46, 1 Ti at 2.58, 1 Ti at 2.74", "distance_beyond_the_edge's_row_A": -0.61, "height_over_the_edge's_row_A": 0.85, "most_displaced_atom_of_the_slab": "Ti, by 1.32 Å, with its neighbours 1 Ti at 2.33, 1 Rh at 2.40 Å", "adatom's_Hirshfeld_moment_muB_along_the_top_layer's": -0.01, "change_in_the_work_function_eV": 0.05, "adatom's_rough_share_of_the_motion_along_the_path": 0.41, "atoms_around_the_adatom_A": "Rh 0.00 0.00 0.00; Ti 0.98 -1.91 -1.06; Ti -0.99 2.06 -0.75; Ti 2.29 0.77 -0.47; Ti -1.83 -1.36 -1.20; Ti 0.60 0.44 -2.63; Ti -3.54 0.73 -0.63; Ti -2.19 0.63 -2.95; Ti -0.57 -1.99 -3.47"}, "site at the step's foot": {"energy_over_the_terrace_site_eV": -0.505, "nearest_neighbours_A": "2 Ti at 2.42, 2 Ti at 2.49, 1 Ti at 2.88", "distance_beyond_the_edge's_row_A": 1.96, "height_over_the_edge's_row_A": -0.31, "most_displaced_atom_of_the_slab": "Ti, by 0.14 Å", "adatom's_Hirshfeld_moment_muB_along_the_top_layer's": 0.0, "change_in_the_work_function_eV": 0.08, "atoms_around_the_adatom_A": "Rh 0.00 0.00 0.00; Ti 1.51 0.24 -1.88; Ti -1.51 0.24 -1.88; Ti 1.49 -1.99 -0.05; Ti -1.49 -1.99 -0.05; Ti 0.00 2.61 -1.23; Ti 0.00 -2.12 -2.29; Ti 0.00 1.51 -3.82; Ti 2.93 2.68 -1.25; Ti -2.93 2.68 -1.25"}, "saddle along the step's foot": {"energy_over_the_terrace_site_eV": -0.159, "nearest_neighbours_A": "1 Ti at 2.33, 1 Ti at 2.40, 1 Ti at 2.64, 1 Ti at 2.74", "distance_beyond_the_edge's_row_A": 2.83, "height_over_the_edge's_row_A": -0.5, "most_displaced_atom_of_the_slab": "Ti, by 0.30 Å", "adatom's_Hirshfeld_moment_muB_along_the_top_layer's": 0.0, "change_in_the_work_function_eV": 0.05, "adatom's_rough_share_of_the_motion_along_the_path": 0.86, "atoms_around_the_adatom_A": "Rh 0.00 0.00 0.00; Ti 0.83 -0.69 -2.06; Ti -0.75 1.85 -1.34; Ti -1.95 -0.71 -1.63; Ti 0.70 -2.64 -0.20; Ti 2.11 1.70 -1.16; Ti -2.12 -2.90 -0.09; Ti -0.73 0.66 -3.85; Ti -0.69 -3.21 -2.40; Ti 3.69 -0.72 -1.84"}}, "clean_surface": {"work_function_eV": {"PBEsol": 4.03, "r²SCAN+rVV10": 3.87, "RPBE": 3.72}, "largest_Hirshfeld_moment_of_an_atom_muB": {"PBEsol": 0.54, "r²SCAN+rVV10": 1.8, "RPBE": 1.23}}, "free_atom": {"moment_muB": {"PBEsol": 3.0, "r²SCAN+rVV10": 3.0, "RPBE": 3.0}}, "notes_on_the_results": {"doubts": ["For the saddle of the descent by exchange, the program warned in r²SCAN+rVV10 of reoriented spins."]}, "run_times": ["r²SCAN+rVV10 relaxation of a bulk metal in the DFT code (2 atoms): 12 s on 8 vCPUs (AMD EPYC).", "relaxation of the clean slab, with no result as it ran out of memory: 11,277 s on 16 vCPUs (Intel Xeon 6975P-C).", "r²SCAN+rVV10 relaxation of a clean slab (108 atoms): 10,659 s on 32 vCPUs (Intel Xeon).", "PBEsol relaxation of a bulk metal in the DFT code (2 atoms): 9 s on 8 vCPUs (AMD EPYC).", "PBEsol relaxation of a clean slab, 2 runs (108 atoms): 1,655 to 4,334 s each on 16 vCPUs (Intel Xeon).", "search for sites and paths on the learned potential PET-MAD-S v1.6.0 (109 atoms): 724 s on 8 vCPUs (AMD EPYC).", "PBEsol single points that steer the search in the DFT code, 7 runs (109 atoms): 2,245 to 9,724 s each on 16 vCPUs (AMD EPYC, AMD EPYC 9755, Intel Xeon, Intel Xeon 6975P-C).", "single points that steer the search, in the DFT code, with no result as it passed its time limit: 14,404 s on 16 vCPUs (Intel Xeon).", "PBEsol single points that steer the search in the DFT code (109 atoms): 3,687 s on 32 vCPUs (AMD EPYC).", "search for sites and paths on the learned potential PET-OMAD-S v1.0.0, corrected to the DFT points so far, 16 runs (109 atoms): 162 to 1,122 s each on 8 vCPUs (AMD EPYC, Intel Xeon).", "PBEsol points that settle a minimum, and its search for lower states, in the DFT code, 5 runs (109 atoms): 3,332 to 12,818 s each on 16 vCPUs (AMD EPYC 9755, Intel Xeon, Intel Xeon Platinum 8259CL).", "convergence of a site or saddle in the DFT code, with no result as it ran out of memory, 9 runs: 1,988 to 6,013 s each on 16 vCPUs (AMD EPYC, AMD EPYC 9755, Intel Xeon, Intel Xeon 6975P-C, Intel Xeon Platinum 8488C).", "PBEsol points that settle a saddle, and its search for lower states, in the DFT code, 6 runs (109 atoms): 2,160 to 3,242 s each on 32 vCPUs (AMD EPYC, Intel Xeon, Intel Xeon 6975P-C).", "PBEsol single point of a clean slab, with the search for lower states, in the DFT code (108 atoms): 7,545 s on 16 vCPUs (Intel Xeon).", "PBEsol states of a free atom in the DFT code (1 atoms): 15 s on 8 vCPUs (AMD EPYC).", "PBEsol single points for the adatom's vibrations in the DFT code, 6 runs (109 atoms): 2,262 to 6,547 s each on 16 vCPUs (AMD EPYC 9755, Intel Xeon 6975P-C, Intel Xeon Platinum 8175M).", "r²SCAN+rVV10 single point of a clean slab, with the search for lower states, in the DFT code (108 atoms): 3,553 s on 16 vCPUs (Intel Xeon 6975P-C).", "r²SCAN+rVV10 states of a free atom in the DFT code (1 atoms): 35 s on 8 vCPUs (AMD EPYC).", "r²SCAN+rVV10 points that settle a minimum, and its search for lower states, in the DFT code, 3 runs (109 atoms): 1,861 to 3,469 s each on 32 vCPUs (AMD EPYC 9755, Intel Xeon 6975P-C).", "r²SCAN+rVV10 points that settle a saddle, and its search for lower states, in the DFT code, 7 runs (109 atoms): 1,351 to 4,624 s each on 32 vCPUs (AMD EPYC 9755, Intel Xeon 6975P-C).", "single points that steer the search, in the DFT code, with no result as it ran out of memory, 5 runs: 1,865 to 2,782 s each on 16 vCPUs (AMD EPYC 9755, Intel Xeon 6975P-C).", "r²SCAN+rVV10 single points that steer the search in the DFT code, 4 runs (109 atoms): 943 to 1,919 s each on 32 vCPUs (AMD EPYC, AMD EPYC 9755).", "r²SCAN+rVV10 points that settle a saddle, and its search for lower states, in the DFT code, 2 runs (109 atoms): 4,170 to 5,906 s each on 16 vCPUs (Intel Xeon 6975P-C).", "r²SCAN+rVV10 single points that steer the search in the DFT code (109 atoms): 1,740 s on 16 vCPUs (AMD EPYC 9755).", "r²SCAN+rVV10 points that settle a minimum, and its search for lower states, in the DFT code, 2 runs (109 atoms): 3,048 to 3,869 s each on 16 vCPUs (Intel Xeon 6975P-C).", "RPBE relaxation of a bulk metal in the DFT code (2 atoms): 9 s on 8 vCPUs (AMD EPYC).", "RPBE relaxation of a clean slab, 2 runs (108 atoms): 398 to 3,119 s each on 16 vCPUs (AMD EPYC, Intel Xeon).", "RPBE single point of a clean slab, with the search for lower states, in the DFT code (108 atoms): 3,520 s on 16 vCPUs (Intel Xeon).", "RPBE states of a free atom in the DFT code (1 atoms): 13 s on 8 vCPUs (AMD EPYC).", "RPBE points that settle a minimum, and its search for lower states, in the DFT code, 3 runs (109 atoms): 2,214 to 2,824 s each on 16 vCPUs (AMD EPYC 9755, Intel Xeon 6975P-C).", "RPBE points that settle a saddle, and its search for lower states, in the DFT code, 5 runs (109 atoms): 2,378 to 3,758 s each on 16 vCPUs (AMD EPYC 9755, Intel Xeon 6975P-C).", "RPBE single points that steer the search in the DFT code (109 atoms): 4,941 s on 16 vCPUs (Intel Xeon Platinum 8259CL).", "RPBE single points that steer the search in the DFT code (109 atoms): 1,267 s on 32 vCPUs (AMD EPYC 9755)."]}